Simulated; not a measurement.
{"title": "Diffusion of Cu through NbAl₃, by Al vacancies", "series": ["Cu in intermetallic compounds, on a host atom's site", "Guests in NbAl₃, on the Al site"], "method": "Plane-wave PAW DFT in our DFT code, in a neutral periodic cell of the ideal crystal, of fixed size, at 0 K, with no zero-point energy or spin–orbit coupling. The learned potential PET-OMat-S 1.0 proposed starting structures, and gives none of the values. r²SCAN relaxed them with quicker settings: a 2×2×2 k-mesh, a smearing of 0.2 eV, coarser grids, larger cores for a host's late metals, and plane waves that fade out around 390 eV. r²SCAN's energies are single points at those structures, on a 6×6×5 mesh (interpolated from a coarser one) with that cutoff at 450 eV and a search for lower electronic and magnetic states, and are extrapolated from a smearing of 0.1 eV to none. PBEsol, RPBE and optB86b-vdW gave single points on the coarse mesh, with spin only where r²SCAN has moments and with those structures stretched to each one's own lattice, and take r²SCAN's correction for the mesh.", "search": "The potential found 22 forms and tried 81 paths between them. r²SCAN then made 17 relaxations, screened the saddles that could matter by single points, and made 9 climbing-image elastic bands, from bent starts. No saddle's vibrations were calculated. The search allows one vacancy, within 5.2 Å of the guest, and at most one host atom on a wrong site, so it leaves out clusters of vacancies. This is diffusion through the perfect lattice, while in a real film grain boundaries are often much faster.", "definitions": "The migration barrier is the highest saddle of the lowest path found on which the guest can travel without end, over the defect's lowest form. The pair has to travel as a whole, so the vacancy must also get round the guest, or leave it and come back. A binding energy is positive where the two attract. The activation energies are the highest saddle over the lone guest on its site, with and without the cost of making the vacancy, and hold at low temperature while few guests are paired. But where a vacancy costs less than the binding energy, most guests on these sites are paired in equilibrium, so the one with equilibrium vacancies counts from the pair, and equals the migration barrier. Clusters aren't allowed for. A guest that prefers another sort of site has to pay that difference too. A removed host atom goes to a reservoir at either of two limits. Each is where the host meets that pure element (body-centred cubic Nb; face-centred cubic Al) or, if that comes first, where the other element's vacancies cost nothing. Each method has its own limits, which are named as in r²SCAN. These are outer bounds, which ignore antisites, the host's other compounds and any that the guest would form. A relaxation volume is by how much the defect would swell the crystal at a fixed shape (which the bulk modulus also assumes), and directions are on the conventional cell's three axes.", "known_errors": "Against measurements, the main method's activation energies with equilibrium vacancies, taken at a pure element's chemical potential or midway between the two and not at these records' narrower limits, were 51% off on average (2.25 eV, and at worst 101% too high, for Mo in MoSi₂) for 10 cases in TiC, ZrC, NbC, NiAl, MoSi₂, TiSi₂, CoSi₂ and TiN, and 9 were too high. That misses our mark for the values. The other functionals erred alike. The cell's size and the search's limits explain a part. The rest, which wasn't tested, is probably that real samples are off stoichiometry, and diffuse by clusters of defects or along boundaries. So diffusion in a real film may be many decades faster. The barrier wasn't checked apart from the other terms. In tests, a final mesh 1.6 times as dense moved 9 barriers by 0.01 eV on average (0.4% of their size, and 0.03 eV at most), and 21 vacancies' formation energies by 0.03 eV on average (1.4% of their size, and 0.13 eV at most). Cells of twice the size moved 14 barriers by 0.09 eV on average (3.0% of their size, and 0.39 eV at most), and 12 vacancies' formation energies by 0.07 eV on average (2.3% of their size, and 0.29 eV at most). VASP in our DFT code's place moved 7 barriers by 0.01 eV on average (0.3% of their size, and 0.02 eV at most), and 4 vacancies' formation energies by 0.01 eV on average (0.3% of their size, and 0.02 eV at most). The search can miss a lower path or form. Of 53 routes that a test searched again, twice as hard and with other potentials, 4 ended with a saddle or a resting form over 0.1 eV lower, and 2 with one that much higher, by up to 23% of the barrier. Binding energies are less sure in proportion. The denser mesh moved 7 of them by 0.03 eV on average (9% of their size, and 0.06 eV at most), and the larger cells moved 10 by 0.04 eV (10%, and 0.14 eV at most).", "host": {"name": "NbAl₃", "structure": "TiAl₃ type", "space_group": "I4/mmm (139)", "r²SCAN lattice constants, Å": [3.835, 3.835, 8.579], "r²SCAN bulk modulus, GPa": 136, "supercell": "108 sites, at least 11.5 Å from their images", "formation energy, eV per atom": {"r²SCAN": -0.48, "PBEsol": -0.42, "RPBE": -0.42, "optB86b-vdW": -0.42}, "r²SCAN mean Bader charges, e": {"Nb": -0.58, "Al": 0.19}, "r²SCAN chemical potentials, in eV from the pure elements'": {"Nb-rich": {"Nb": 0.0, "Al": -0.64}, "Al-rich": {"Nb": -1.93, "Al": 0.0}}}, "values": {"migration barrier, eV": {"r²SCAN": 1.56, "PBEsol": 1.51, "RPBE": 1.38, "optB86b-vdW": 1.41}, "vacancy's formation energy, eV": {"against pure Al": {"r²SCAN": 2.42, "PBEsol": 2.29, "RPBE": 2.06, "optB86b-vdW": 2.18}, "Nb-rich": {"r²SCAN": 1.78, "PBEsol": 1.73, "RPBE": 1.5, "optB86b-vdW": 1.62}, "Al-rich": {"r²SCAN": 2.42, "PBEsol": 2.29, "RPBE": 2.06, "optB86b-vdW": 2.18}}, "activation energy with equilibrium vacancies, eV": {"Nb-rich": {"r²SCAN": 3.5, "PBEsol": 3.39, "RPBE": 3.04, "optB86b-vdW": 3.18}, "Al-rich": {"r²SCAN": 4.14, "PBEsol": 3.96, "RPBE": 3.6, "optB86b-vdW": 3.74}}, "binding energy of the lowest pair, eV": {"r²SCAN": -0.16, "PBEsol": -0.16, "RPBE": -0.16, "optB86b-vdW": -0.16}, "activation energy at a fixed concentration of vacancies, eV": {"r²SCAN": 1.72, "PBEsol": 1.67, "RPBE": 1.54, "optB86b-vdW": 1.57}, "the path's highest hop that moves the guest": {"in which": "the guest moves 2.92 Å", "its top over the lowest pair, eV": {"r²SCAN": 1.56, "PBEsol": 1.51, "RPBE": 1.38, "optB86b-vdW": 1.41}}, "directions": "That barrier is for travel within the (0 0 1) plane or any equivalent. A vacancy that goes further than 5.2 Å from the guest wasn't tried, and might open more directions at that barrier.", "migration barrier in all three dimensions (an upper bound), eV": {"r²SCAN": 1.59, "PBEsol": 1.51, "RPBE": 1.41, "optB86b-vdW": 1.41}, "agreement": "r²SCAN, PBEsol, RPBE and optB86b-vdW put the migration barrier from 1.38 to 1.56 eV, a spread of 12% of r²SCAN's value."}, "rates": {"about": "Each is log₁₀ of a rate in s⁻¹, as ν exp(−E/kT) with that functional's energy. ν is 3.5 THz, the frequency in a sine-shaped well of the limiting hop's r²SCAN height, length and mass. That leaves out the entropy and the number of equivalent hops, which can add two or more decades, and an error of 0.1 eV is 0.75 decades at 400 °C.", "one pair's passages over the highest saddle": {"100 °C": {"r²SCAN": -8.5, "PBEsol": -7.8, "RPBE": -6.1, "optB86b-vdW": -6.5}, "400 °C": {"r²SCAN": 0.9, "PBEsol": 1.3, "RPBE": 2.2, "optB86b-vdW": 2.0}, "800 °C": {"r²SCAN": 5.2, "PBEsol": 5.5, "RPBE": 6.0, "optB86b-vdW": 5.9}}}, "the lowest form, in r²SCAN": {"form": "The guest is on a site of Al, 0.01 Å from its centre. Empty site: Al (4.8 Å from the guest).", "guest's nearest atoms' distances, Å": {"Al": [2.63, 2.63, 2.64, 2.65, 2.74, 2.76, 2.78, 2.79], "Nb": [2.91, 2.91, 2.92, 2.92]}, "guest's Bader charge, e": -1.0, "guest's Bader volume, Å³": 16.7, "guest's moment, μB": 0.0, "relaxation volume, Å³": -4.5, "atoms around the guest (x y z from it, Å)": "Al -1.86 1.85 0.01; Al 1.86 1.86 0.01; Al 1.86 -1.87 0.01; Al -1.87 -1.88 0.05; Al 0.00 -1.87 -2.01; Al 0.00 1.86 -2.04; Al 1.87 0.00 2.06; Al -1.87 -0.03 2.07; Nb 0.03 -1.92 2.18; Nb -1.95 0.00 -2.17; Nb 1.95 0.00 -2.17; Nb -0.01 1.94 2.18"}, "the highest saddle, in r²SCAN": {"on a hop in which": "the guest moves 2.92 Å", "guest's nearest atoms' distances, Å": {"Al": [2.34, 2.34, 2.74], "Nb": [2.65, 2.66]}, "guest's moment, μB": 0.0, "relaxation volume, Å³": -0.5, "atoms around the guest (x y z from it, Å)": "Al -0.81 2.02 -0.84; Al -0.81 -2.03 -0.84; Nb 1.12 1.99 1.34; Nb 1.12 -2.00 1.34; Al -2.63 -0.01 -0.77; Nb -0.84 -0.01 -2.98; Al 2.90 -0.01 1.23; Al 2.93 1.82 -0.83"}, "path": {"about": "Energies here are r²SCAN's with the quicker settings, over form A, which is the lowest with the final ones. These hops can be repeated without end, and each round advances the guest by 2.71 Å along [1 -1 0] on average.", "forms": {"A": {"energy, eV": 0.0, "form": "The guest is on a site of Al, 0.01 Å from its centre. Empty site: Al (4.8 Å from the guest)."}, "B": {"energy, eV": 0.48, "form": "The guest is on a site of Al, 0.03 Å from its centre. Empty site: Al (3.8 Å from the guest)."}, "C": {"energy, eV": 0.6, "form": "The guest is on a site of Al, 0.04 Å from its centre. Empty site: Al (2.8 Å from the guest)."}, "D": {"energy, eV": 0.15, "form": "The guest is on a site of Al, 0.07 Å from its centre. Empty site: Al (2.9 Å from the guest)."}, "E": {"energy, eV": 0.8, "form": "The guest is on a site of Al, 0.07 Å from its centre. Empty site: Al (2.9 Å from the guest)."}}, "hops": [{"from": "A", "to": "B", "in which": "an atom of Al moves 2.71 Å", "top, eV": 1.3}, {"from": "B", "to": "C", "in which": "an atom of Al moves 2.5 Å", "top, eV": 1.22}, {"from": "C", "to": "D", "in which": "an atom of Al moves 2.43 Å", "top, eV": 1.0}, {"from": "D", "to": "E", "in which": "the guest moves 2.92 Å", "top, eV": 1.54}, {"from": "E", "to": "E", "in which": "an atom of Al moves 2.26 Å", "top, eV": 1.16}, {"from": "E", "to": "D", "in which": "the guest moves 2.92 Å", "top, eV": 1.54}, {"from": "D", "to": "C", "in which": "an atom of Al moves 2.43 Å", "top, eV": 1.0}, {"from": "C", "to": "B", "in which": "an atom of Al moves 2.5 Å", "top, eV": 1.22}, {"from": "B", "to": "A", "in which": "an atom of Al moves 2.71 Å", "top, eV": 1.3}]}, "run_times": ["r²SCAN relaxation of the perfect supercell, in our DFT code (108 atoms): 38 s on 16 vCPUs (AMD EPYC).", "r²SCAN single points at the full cutoff, on the fine mesh with a search for lower electronic states, and on the coarse mesh, in our DFT code, 9 runs (107 to 108 atoms): 27 to 40 s each on one H100.", "single points in PBEsol, RPBE, optB86b-vdW, in our DFT code, 4 runs (107 to 108 atoms): 12 to 32 s each on one H100.", "relaxations of a reference crystal or molecule in each functional, in our DFT code, 8 runs (1 to 4 atoms): 4 to 59 s each on 8 vCPUs (AMD EPYC, AMD EPYC 9755).", "a search for forms and paths with the learned potential PET-OMat-S 1.0, which only proposes structures (107 atoms): 658 s on 8 vCPUs (AMD EPYC).", "a stretch of the search for the lowest path, which is many r²SCAN relaxations and elastic bands, in our DFT code (107 atoms): 112 s on one H100.", "a search for single sites' forms with the learned potential PET-OMat-S 1.0, which only proposes structures, 2 runs (107 to 108 atoms): 70 to 276 s each on 4 vCPUs (AMD EPYC, Intel Xeon).", "r²SCAN relaxations of one site, in our DFT code, 2 runs (107 to 108 atoms): 128 to 169 s each on 8 vCPUs (AMD EPYC, AMD EPYC 9755)."]}